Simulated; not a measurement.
{"formula": "Ag2Mo2O7", "space_group": "C2/m", "property": "relaxed structure and formation energy", "method": {"name": "r²SCAN", "program": "dft", "known_error": "On oxides and halides in our tests, it missed measured formation enthalpies by 0.07 eV per atom and volumes by 1% on average. Its competing phases and elements may have used any of our builds. Put on one zero, their energies agreed within 0.13 meV per atom in nine of ten, but about one magnetic run in fifty ended in another state."}, "notes": ["A learned potential took the relaxation's first steps, and DFT finished it. No distortion of lower symmetry was looked for, except any that an order of spins or orbitals brings, so the crystal may be unstable against one.", "The hull is built from a list of measured and predicted phases of these elements, in the same method. Most of those were relaxed by a learned potential and then loosely by DFT, which in a few left the potential's cell as it was.", "In our tests the cohesive energies of 22 transition metals missed by 0.4 eV per atom on average, and a compound carries its elements' errors in proportion.", "A label such as O1 counts that element's sites, in the structure's order.", "The formation energy is relative to fcc Ag, bcc Mo and O₂ molecules.", "r²SCAN puts Cu's and Ag's filled d levels too high, so such a compound's gap is typically 0.8 to 1.5 eV too narrow, and can close."], "values": {"formation_energy_eV_per_atom": -1.577, "energy_above_hull_meV_per_atom": 22, "cohesive_energy_eV_per_atom": 4.93, "band_gap_eV": 2.19, "gap_is_direct": false, "least_direct_gap_eV": 2.23, "density_g_per_cm3": 4.99, "volume_Å3_per_atom": 15.71, "magnetic_order": "none", "dimensions_of_bonding": 3, "is_polar": false, "nearest_neighbours_Å": {"Mo–O": 1.75, "Ag–O": 2.34}, "neighbours": {"Ag": "6 O (2 at 2.34, 2 at 2.43 and 2 at 2.53 Å)", "Mo": "4 O (3 at 1.75 and 1 at 1.87 Å) [MoO₄ tetrahedron]", "O1": "2 Mo at 1.87 Å (180° apart)", "O2": "1 Mo at 1.75 Å and 2 Ag at 2.43 Å", "O3": "1 Mo at 1.75 Å and 2 Ag at 2.34 and 2.53 Å"}, "shortest_distances_of_other_pairs_Å": {"Ag–Ag": 3.52, "Ag–Mo": 3.65, "Mo–Mo": 3.75}, "lowest_mixture_of_other_formulas": [{"formula": "Ag4Mo5O17", "space_group": "P-1", "share_of_atoms": 0.788, "formation_energy_eV_per_atom": -1.674, "structure_is_by_analogy": true}, {"formula": "Ag2MoO4", "space_group": "Fd-3m", "share_of_atoms": 0.212, "formation_energy_eV_per_atom": -1.314, "structure_is_from": "the Materials Project"}], "energy_above_that_mixture_meV_per_atom": 21}, "measured": ["Measured on Ag2Mo2O7 (P-1): band gap 2.63 eV (diffuse reflectance).", "Measured on Ag2Mo2O7 (P-1): smallest direct gap 2.71 eV (diffuse reflectance).", "Measured on Ag2Mo2O7 (P-1): volume 13.36 Å³/atom (diffraction)."], "structure": {"cell": {"a": 7.443, "b": 8.647, "c": 5.481, "beta": 101.52}, "sites": [["Ag", "4g", 0, 0.2967, 0], ["Mo", "4i", 0.2335, 0, 0.4213], ["O", "2c", 0, 0, 0.5], ["O", "4i", 0.3994, 0, 0.6971], ["O", "8j", 0.2483, 0.1653, 0.2427]], "relaxed_in": "r²SCAN", "before_relaxation": {"source": "a calculated one from the Alexandria database", "space_group": "C2/m", "cell": {"a": 7.722, "b": 9.352, "c": 5.494, "beta": 105.55}, "sites": [["Ag", "4g", 0, 0.3078, 0], ["Mo", "4i", 0.2221, 0, 0.4128], ["O", "2c", 0, 0, 0.5], ["O", "4i", 0.4, 0, 0.6983], ["O", "8j", 0.2298, 0.1549, 0.2298]]}}, "notes_on_the_results": {"notes": ["Through its 6 O, Ag shares edges with 3 Ag, and corners with 6 Mo. Through its 4 O, Mo shares corners with 6 Ag and 1 Mo (Mo–O–Mo 180°).", "The crystal lies 22 meV per atom above another structure of this formula, one from Alexandria in space group P-1. That structure has a formation energy of −1.598 eV per atom and 13.5 Å³ per atom, and is listed with 22 atoms in its primitive cell. On its own mesh of k-points, that structure's gap is 1.8 eV in r²SCAN.", "No moments survive from a start with parallel spins.", "The band gap is indirect, from a point near k = (0.35, 0.53, −0.17) to a point near k = (0.53, 0.02, −0.2). The least direct gap lies at the zone-boundary point k = (0, 1, 0). Here k is in the reciprocal axes of the conventional cell."]}, "run_times": {"relaxation_and_ground_state": ["The learned potential PET-MAD, first guess at the structure, which DFT may not use (11 atoms): 18 s on 4 vCPUs (AMD EPYC).", "r²SCAN single point, 2 runs (11 atoms): 12 s (60 k-points, spin-polarised) and 16 s (240 k-points) on 4 vCPUs (AMD EPYC).", "r²SCAN relaxation (11 atoms, 60 k-points, 8 steps): 12 s on 4 vCPUs (AMD EPYC).", "r²SCAN single point with band energies (11 atoms, 54 k-points, bands at 128 k-points): 6 s on 16 vCPUs (AMD EPYC).", "r²SCAN single point with band energies, 2 runs (11 atoms, 54 k-points): 8 s (bands at 17 k-points) and 10 s (bands at 39 k-points) on 4 vCPUs (AMD EPYC).", "Together these used 6.7 vCPU-minutes."]}}